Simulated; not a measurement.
{"formula": "Na2Zn3F8", "space_group": "C2/m", "property": "Bader charges", "method": {"name": "r²SCAN, with Bader's analysis of the density", "program": "our DFT code", "known_error": "In our tests on over 100 crystals, our DFT code's and VASP's mean charges of an element differed by 0.01 e in the median, and by about 0.3 e at most, in perchlorates, where our DFT code's match a calculation with all the electrons."}, "notes": ["A Bader charge is not an oxidation state: in a salt it's usually smaller, and in an alloy it also counts how the atoms share the space.", "Our own script averages the atoms' charges, and gives any maximum of the density on a bond between two like atoms of a non-metal or metalloid to those atoms.", "The remaining notes are on the crystal's structure and ground state.", "The gap of a halide in r²SCAN is typically 25 to 35% too narrow, by our tests."], "structure": {"cell": {"a": 11.067, "b": 6.196, "c": 5.209, "beta": 110.38}, "sites": [["Na", "4i", 0.277, 0, 0.8441], ["Zn", "2a", 0, 0, 0], ["Zn", "4h", 0, 0.2622, 0.5], ["F", "4i", 0.1023, 0, 0.4154], ["F", "4i", 0.3926, 0, 0.5638], ["F", "8j", 0.1085, 0.2221, 0.8969]], "relaxed_in": "r²SCAN", "starting_structure": "a calculated one from the Alexandria database"}, "values": {"mean_charges_e": {"Na": 0.91, "Zn": 1.5, "F": -0.79}, "mean_basin_volumes_Å3": {"Na": 8.7, "Zn": 8.7, "F": 15.3}}, "ground_state": {"method": "r²SCAN", "program": "our DFT code", "energy_above_hull_meV_per_atom": 20, "magnetic_order": "none"}, "run_times": {"this_property": ["Our DFT code, r²SCAN single point with Bader charges (13 atoms, 216 k-points): 31 s on 4 vCPUs (Intel Xeon)."]}}